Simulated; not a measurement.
{"formula": "TlTm2CuS4", "space_group": "Cmcm", "property": "refractive index and optical absorption", "method": {"name": "r²SCAN by independent particles, moved to HSE06's gap, without excitons, local fields, phonons or spin–orbit coupling", "program": "our DFT code", "known_error": "We have no test with 4f electrons held in the core, and in our tests on 54 other crystals with direct gaps over 1.2 eV, it missed the refractive index measured below the gap by 3% on average."}, "notes": ["If p, d or f levels of Tl form a band edge, spin–orbit coupling mixes them, which can brighten a weak or forbidden transition, though not one that parity forbids, and can shrink the spread between polarisations. The 4f electrons of Tm are held in the core, so every transition from or to them is missing, and the real crystal can absorb light below these onsets.", "The onsets share the error of HSE06's gap. In our tests on 80 compounds of Cu or Ag, HSE06 missed the measured gap by 0.35 eV on average, and was usually too narrow.", "Coordinates of k are in the reciprocal axes of the conventional cell.", "The remaining notes are on the crystal's structure and ground state.", "Tm is calculated as trivalent, with its 4f electrons held in the core, so their moment and levels are left out. Its PAW file is pslibrary's, regenerated with an added f projector that was set by agreement with VASP.", "Tm's empty 4f level may really lie below the conduction band, and narrow the gap.", "r²SCAN puts Cu's and Ag's filled d levels too high, so such a compound's gap is typically 0.6 to 1.1 eV too narrow, and can close.", "The ground state's values with spin–orbit coupling are our DFT code's without it, plus the changes that VASP finds in r²SCAN, since our DFT code can't add it with our PAW files that hold 4f electrons in the core."], "structure": {"cell": {"a": 3.9, "b": 13.386, "c": 13.608}, "sites": [["Tl", "4c", 0, 0.1078, 0.25], ["Tm", "8f", 0, 0.3662, 0.0628], ["Cu", "4c", 0, 0.8325, 0.25], ["S", "4a", 0, 0, 0], ["S", "4c", 0, 0.4274, 0.25], ["S", "8f", 0, 0.2617, 0.6079]], "relaxed_in": "r²SCAN", "starting_structure": "a calculated one from the Alexandria database"}, "values": {"refractive_index_at_long_wavelengths": 2.57, "electronic_permittivity": 6.61, "refractive_index_at_589_nm": 2.75, "refractive_index_at_589_nm_by_polarisation": {"along a": 2.76, "along b": 2.72, "along c": 2.78}, "birefringence_at_long_wavelengths": 0.05, "birefringence_at_589_nm": 0.066, "abbe_number": null, "onset_of_direct_absorption_at_1_per_μm_eV": 2.33, "onset_above_band_gap_eV": 0.6, "onset_of_direct_absorption_at_10_per_μm_eV": 3.7, "direct_absorption_at_589_nm_per_μm": 0, "efficiency_of_an_ideal_solar_cell_0.5_μm_thick_by_direct_absorption_percent": 7.6}, "ground_state": {"method": "r²SCAN", "program": "our DFT code", "energy_above_hull_meV_per_atom": 0, "magnetic_order_without_4f_moments": "none"}, "notes_on_the_results": {"notes": ["Every transition is moved up by 0.69 eV, which makes the least direct gap 2.18 eV, as in HSE06. The band gap in HSE06 is 1.74 eV, and without phonons nothing is absorbed between the two.", "The transition across r²SCAN's least direct gap, at the zone-boundary point k = (0, 1, 0), is forbidden or nearly so: its Kane energy 2|p|²/m is under 0.01 eV. The first transition at that point whose mean Kane energy is 1 eV or more lies 1.87 eV higher.", "Some polarisation reaches 1 per μm at 2.30 eV, and at 3.35 eV all of them do, a spread of 1.05 eV. By axis, it is first reached at 3.34 eV along a, 2.30 eV along b and 2.33 eV along c. In between, the strongest absorption falls back to 1.1 per μm, at 3.12 eV.", "Up to 9 eV, the mean ε₂, smoothed by 0.1 eV, has peaks of 9.2 at 4.5 eV and 9.6 at 6.6 eV.", "The mean index rises by 0.1329 from 656 to 486 nm, for an Abbe number of 13.2, which doesn't count, since the crystal absorbs at or near those wavelengths.", "Sunlight (AM1.5G) offers 21.5 mA/cm² above the band gap of 1.74 eV, of which a film 500 nm thick on a mirror, with no reflection at its front, absorbs 5.9 by direct transitions. With only the radiative loss of a perfect absorber with that gap, a film's efficiency would be 7.6%. With so indirect a gap a real film also absorbs with a phonon's help, as silicon does, and could be far more efficient."]}, "run_times": {"this_property": ["Our DFT code, HSE06 single point with band energies (16 atoms, 40 k-points, bands at 2 k-points): 3.8 min on 16 vCPUs (Intel Xeon).", "Our DFT code, r²SCAN single point with independent-particle optics (16 atoms, 48 k-points, 24-point k-mesh for the optics, 165 bands, k·p interpolation between the k-points): 2.6 min on 4 vCPUs (Intel Xeon).", "Our DFT code, r²SCAN single point with independent-particle optics (16 atoms, 48 k-points, 1 k-point for the optics, 44 empty bands): 41 s on 4 vCPUs (Intel Xeon).", "Together these used 73 vCPU-minutes."]}}